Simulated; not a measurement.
{"formula": "CaScB12", "space_group": "P4/mmm", "property": "relaxed structure and formation energy", "method": {"name": "r²SCAN", "program": "dft", "known_error": "On alloys and other crystals with few anions or none in our tests, it missed measured formation enthalpies by 0.05 eV per atom and volumes by 1.5% on average. Its competing phases and elements may have used any of our builds. Put on one zero, their energies agreed within 0.13 meV per atom in nine of ten, but about one magnetic run in fifty ended in another state."}, "notes": ["A learned potential took the relaxation's first steps, and DFT finished it. No distortion of lower symmetry was looked for, except any that an order of spins or orbitals brings, so the crystal may be unstable against one.", "The hull is built from a list of measured and predicted phases of these elements, in the same method. Most of those were relaxed by a learned potential and then loosely by DFT, which in a few left the potential's cell as it was.", "In our tests the cohesive energies of 22 transition metals missed by 0.4 eV per atom on average, and a compound carries its elements' errors in proportion.", "The states at the Fermi level are averaged over about 0.1 eV.", "A label such as B1 counts that element's sites, in the structure's order.", "Our list of phases has no other structure of this formula, so none was compared."], "values": {"formation_energy_eV_per_atom": -0.369, "energy_above_hull_meV_per_atom": 70, "cohesive_energy_eV_per_atom": 6.11, "band_gap_eV": 0.0, "states_at_fermi_level_per_eV_per_atom": 0.1, "unenhanced_sommerfeld_coefficient_mJ_per_K2_per_mol_of_atoms": 0.23, "density_g_per_cm3": 2.6, "volume_Å3_per_atom": 9.8, "magnetic_order": "none", "dimensions_of_bonding": 3, "is_polar": false, "nearest_neighbours_Å": {"B–B": 1.62, "Sc–B": 2.99, "Ca–B": 3.01}, "neighbours": {"Ca": "24 B (8 at 3.01 and 16 at 3.02 Å)", "Sc": "24 B (16 at 2.99 and 8 at 3.00 Å)", "B1": "5 B (1 at 1.66 and 4 at 1.74 Å) and 4 Ca at 3.01 Å", "B2": "5 B (1 at 1.62 and 4 at 1.73 Å) and 4 Sc at 3.00 Å", "B3": "5 B (1 at 1.64, 1 at 1.73 and 3 at 1.74 Å), 2 Sc at 2.99 Å and 2 Ca at 3.02 Å"}, "lowest_mixture_of_other_formulas": [{"formula": "CaB6", "space_group": "Pm-3m", "share_of_atoms": 0.5, "formation_energy_eV_per_atom": -0.477, "structure_is_from": "the Materials Project"}, {"formula": "ScB12", "space_group": "Fm-3m", "share_of_atoms": 0.371, "formation_energy_eV_per_atom": -0.227, "structure_is_from": "the Materials Project"}, {"formula": "ScB2", "space_group": "P6/mmm", "share_of_atoms": 0.129, "formation_energy_eV_per_atom": -0.903, "structure_is_from": "the Materials Project"}], "energy_above_that_mixture_meV_per_atom": 70}, "structure": {"cell": {"a": 4.093, "c": 8.193}, "sites": [["Ca", "1a", 0, 0, 0], ["Sc", "1b", 0, 0, 0.5], ["B", "2h", 0.5, 0.5, 0.1015], ["B", "2h", 0.5, 0.5, 0.4013], ["B", "8t", 0.2, 0.5, 0.2527]], "relaxed_in": "r²SCAN", "before_relaxation": {"source": "a calculated one from the Alexandria database", "space_group": "P4/mmm", "cell": {"a": 4.107, "c": 8.217}, "sites": [["Ca", "1a", 0, 0, 0], ["Sc", "1b", 0, 0, 0.5], ["B", "2h", 0.5, 0.5, 0.1014], ["B", "2h", 0.5, 0.5, 0.4014], ["B", "8t", 0.1999, 0.5, 0.2528]]}}, "notes_on_the_results": {"notes": ["The formation energy is relative to fcc Ca, hcp Sc (ferromagnetic in r²SCAN, unlike the real metal; the moments lower that metal by about 40 meV per Sc atom) and α-rhombohedral B.", "No lower state came from starting with parallel or opposed spins."]}, "run_times": {"relaxation_and_ground_state": ["The learned potential PET-MAD, first guess at the structure, which DFT may not use (14 atoms): 13 s on 4 vCPUs (AMD EPYC).", "r²SCAN single point, 6 runs (14 atoms): from 7 s (64 k-points, spin-polarised) to 10 s (216 k-points, spin-polarised, light settings) on 4 vCPUs (AMD EPYC), summing to 51 s.", "r²SCAN single point, 4 runs (28 atoms, spin-polarised, light settings): from 7 s (147 k-points) to 12 s (144 k-points) on 16 vCPUs (AMD EPYC), summing to 36 s.", "r²SCAN relaxation, 3 runs (14 atoms): from 6 s (294 k-points, 6 steps) to 9 s (648 k-points, 5 steps) on 16 vCPUs (AMD EPYC), summing to 21 s.", "r²SCAN single point with band energies (14 atoms, 384 k-points, bands at 160 k-points): 6 s on 16 vCPUs (AMD EPYC).", "Together these used 21 vCPU-minutes."]}}